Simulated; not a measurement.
{"formula": "MnAlGeO5", "space_group": "Pnnm", "property": "magnetic ordering temperature, exchange couplings and magnons", "method": {"name": "r²SCAN linear response, with a classical Monte Carlo", "program": "The DFT code and UppASD 6.0.2"}, "notes": ["The spins are turned slightly, with all the electrons free to relax, and the energy is mapped on E = −Σ J e·e over pairs of unit vectors, so a positive J favours parallel spins.", "The magnons are from linear spin-wave theory without anisotropy.", "The response leaves out the U with which the crystal was relaxed.", "The Curie–Weiss temperature is much rougher than an ordering temperature, and can have the wrong sign where couplings compete.", "A coupling's neighbours are the number of such pairs that an atom of its first site has, on average.", "With the same couplings, quantum spins S would have mean-field and Curie–Weiss temperatures (S + 1)/S times as large as these classical ones.", "The remaining notes are on the crystal's structure and ground state.", "In our tests on oxides, the gap in r²SCAN with a U missed measured ones by 0.5 eV on average, and was about as often too wide as too narrow.", "r²SCAN+U can choose the wrong magnetic order, or give one to a crystal that really has none."], "values": {"neel_temperature_K": 102, "mean_field_temperature_K": 256, "curie_weiss_temperature_K": -203, "model_keeps_the_order": true, "magnon_bandwidth_meV": 31, "fastest_magnon_speed_km_per_s": 12, "slowest_magnon_speed_km_per_s": 7.0, "mean_spins_with_what_they_induce_μB": {"Mn": 3.96}, "chief_couplings": [{"pair": "Mn–Mn", "distance_Å": 2.8, "neighbours": 1, "spins": "opposed", "J_meV": -41.6}, {"pair": "Mn–Mn", "distance_Å": 2.94, "neighbours": 1, "spins": "opposed", "J_meV": -16.0}, {"pair": "Mn–Mn", "distance_Å": 5.82, "neighbours": 4, "spins": "opposed", "J_meV": -0.44}, {"pair": "Mn–Mn", "distance_Å": 6.49, "neighbours": 8, "spins": "parallel", "J_meV": 0.8}]}, "structure": {"cell": {"a": 8.201, "b": 8.265, "c": 5.746}, "sites": [["Mn", "4e", 0, 0, 0.2439], ["Al", "4g", 0.1207, 0.364, 0], ["Ge", "4g", 0.2501, 0.7478, 0], ["O", "4g", 0.0654, 0.1408, 0], ["O", "4g", 0.0998, 0.5968, 0], ["O", "4g", 0.4345, 0.6371, 0], ["O", "8h", 0.2484, 0.8656, 0.2498]], "relaxed_in": "r²SCAN+U (U = 1.7 eV on Mn)", "starting_structure": "a guess, made by putting other elements into another crystal's structure, and relaxing or resizing it with learned potentials"}, "ground_state": {"method": "r²SCAN+U", "program": "dft", "energy_above_hull_meV_per_atom": 0, "magnetic_order": "antiferromagnetic"}, "notes_on_the_results": {"notes": ["In this calculation it is an insulator.", "All of one atom's couplings add up to: Mn +66.1 meV. In such a sum each counts as positive where it favours this order. The model fades them out between 7 and 14 Å, and each sum is of the faded ones, though the chief couplings are given whole. In the model, parallel spins lie 59 meV per spin above this order, with the structure held.", "In the model this order is stable against every small turn, so no spiral, canting or other order lies lower.", "The response is on a k-mesh of 54 points, with a smearing of 0.05 eV.", "For Cr, Mn, Fe and Ni, r²SCAN's couplings are usually too strong (judging by Alaei et al., arXiv:2504.15764). Classical spins order too low, which partly hides that in the temperature."]}, "run_times": {"this_property": ["r²SCAN single point (32 atoms, 48 k-points, spin-polarised, light settings): 30 s on 16 vCPUs (AMD EPYC).", "r²SCAN single point with exchange couplings (32 atoms, 54 k-points, spin-polarised): 12 min on 16 vCPUs (Intel Xeon).", "UppASD, classical Heisenberg Monte Carlo temperature scan with the model's ground state and spin waves (4 spins and 232 couplings per cell, supercells of some thousands of spins): 1.8 min on 2 vCPUs (AMD EPYC).", "Together these used 3.4 vCPU-hours."]}}